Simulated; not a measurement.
{"formula": "CrMnB4", "space_group": "Immm", "property": "optical response and colour of a metal", "method": {"name": "r²SCAN", "program": "dft", "known_error": "In our tests on 21 metals, its reflectance near 633 nm missed the measured one by 4 percentage points in the median, but by 19 to 28 in copper, TiN and AuAl₂, and in an earlier test by 38 in VN."}, "notes": ["The spectrum is that of independent particles, without local fields or spin–orbit coupling. The free electrons' damping isn't calculated, but taken as 0.1 eV. The transitions between bands are smeared by 0.1 eV, and their lifetimes, which would smooth peaks and dips, are left out.", "A reflectance is a flat surface's at normal incidence, and the colour is that of its mirror reflection in daylight. They and ε are means over polarisations. The film is free-standing and has that mean ε, and the sunlight is AM1.5G. The sphere is far smaller than the wavelength, and a value for a range is a mean over photon energy. The dip is the lowest clear local minimum from 390 to 750 nm, and its place is only rough.", "These are the figures of the magnetic order that is given, and can change much with that order. The plasma energy and colour can be far off if the moments are false.", "The lowest plasmon is taken as the first energy at which ε₁ rises through zero with an ε₂ under 2, or under 5 if that zero is sharp.", "The remaining notes are on the crystal's structure and ground state.", "r²SCAN puts the magnetic metals Cr, Fe and Co too low in energy beside many of their compounds, so one that has been made can seem unstable, most of all where that element is among its competing phases.", "r²SCAN can give a metal moments that are too large, or that the real one lacks, and can choose the wrong order."], "structure": {"cell": {"a": 3.003, "b": 5.218, "c": 6.04}, "sites": [["Cr", "2a", 0, 0, 0], ["Mn", "2c", 0.5, 0.5, 0], ["B", "8l", 0, 0.3334, 0.2513]], "relaxed_in": "r²SCAN", "starting_structure": "a calculated one from the Open Quantum Materials Database"}, "values": {"unscreened_plasma_energy_of_free_electrons_eV": 3.59, "least_unscreened_plasma_energy_over_polarisations_eV": 3.48, "polarisation_of_plasmon_and_onset": "none, as they are those of the mean ε", "lowest_plasmon_eV": null, "interband_onset_eV": null, "reflectance_percent": {"450 nm": 49, "550 nm": 46, "633 nm": 48, "650 nm": 48}, "permittivity_at_633_nm": {"ε1": 4.3, "ε2": 17}, "dip_in_reflectance": {"wavelength_nm": 550, "reflectance_percent": 46}, "interband_ε2": {"0.5 eV": 57, "0.75 eV": 30, "1 eV": 24, "1.25 eV": 22, "1.5 eV": 22, "2 eV": 17, "3 eV": 16, "5 eV": 7.3}, "colour_CIELAB": {"L*": 74, "a*": 2, "b*": -2, "C*": 3}, "sunlight_absorbed_by_an_opaque_piece_percent": 47, "daylight_through_a_10_nm_film_percent": 26, "width_of_hyperbolic_range_eV": 0.0, "absorption_of_a_small_sphere_in_water_um2_per_um3": {"400 to 700 nm": 13, "700 to 1350 nm": 5.8}, "mean_interband_ε2_from_800_to_2500_nm": 28}, "ground_state": {"method": "r²SCAN", "program": "dft", "energy_above_hull_meV_per_atom": 9, "magnetic_order": "antiferromagnetic"}, "notes_on_the_results": {"notes": ["The free electrons' plasma energy is 3.59 eV (3.5 along a, 3.6 along b and 3.7 along c). The mean ε₁ first rises through zero at 1.02 eV, but with an ε₂ of 25 that is too damped to count as a plasmon. The mean ε has no plasmon up to 24 eV.", "The mean ε₂ of the transitions between bands is already over 1 at 0.3 eV, the lowest energy that is looked at, so no onset is given.", "At 633 nm, depending on the polarisation, it reflects 45% along a, 47% along b and 51% along c, a contrast of 6 points.", "The absorption of a small sphere of it in water has no strong, clear peak between 0.5 and 5 eV, but rises to 43 μm² per μm³ by 5 eV. The sphere's plasmon needs ε₁ near −3.5 and a small ε₂.", "From 3.38 eV to 4.05 eV, ε₁ is negative for one polarisation and positive for another, and that is the widest of several such stretches. But to count as hyperbolic it has to be larger in size than ε₂ in both, and no such range is 0.05 eV wide. Within that stretch it comes nearest at 3.57 eV, where ε is −0.04 + 9.4i along a, 1.7 + 8.9i along b and −2.3 + 12i along c."]}, "run_times": {"this_property": ["r²SCAN single point with independent-particle optics (12 atoms, 896 k-points, 448-point k-mesh for the optics, 98 bands, k·p interpolation between the k-points, spin-polarised): 56 s on 16 vCPUs (Intel Xeon)."]}}